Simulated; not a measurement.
{"formula": "Pd2Ga", "space_group": "Pnma", "property": "relaxed structure and ground state", "method": {"name": "vdW-DF-cx", "program": "VASP 6.6.1", "in_general": "The crystal is relaxed with density functional theory in VASP, a plane-wave PAW code, using vdW-DF-cx, a nonlocal van der Waals functional, with spin. DFT starts from a learned potential's guess (PET-MAD or PET-OMat) where that lies near the starting structure, and from the starting structure too where the guess goes far. A few collinear magnetic orders are tried wherever a moment survives, and the relaxation keeps the starting symmetry unless such an order lowers it. All this is at 0 K, for perfectly ordered crystals, without zero-point energy, spin–orbit coupling or a Hubbard U. VASP gives the energies, forces and stresses, and our own optimiser moves the atoms and the cell, with the stress corrected for the finite cutoff."}, "structure": {"cell": {"a": 5.479, "b": 4.055, "c": 7.795}, "sites": [["Pd", "4c", 0.042, 0.25, 0.2097], ["Pd", "4c", 0.1643, 0.25, 0.5666], ["Ga", "4c", 0.2016, 0.25, 0.8931]], "relaxed_in": "vdW-DF-cx", "starting_structure": "a measured one from the Crystallography Open Database", "before_relaxation": {"space_group": "Pnma", "cell": {"a": 5.483, "b": 4.056, "c": 7.786}, "sites": [["Pd", "4c", 0.0429, 0.25, 0.2106], ["Pd", "4c", 0.1651, 0.25, 0.5666], ["Ga", "4c", 0.2016, 0.25, 0.8932]]}}, "values": {"volume_Å3_per_atom": 14.43, "density_g_per_cm3": 10.84, "formation_energy_eV_per_atom": -0.649, "band_gap_eV": 0.0, "magnetic_order": "none"}, "measured": ["Measured at 295 K: a = 5.483 Å, b = 4.056 Å and c = 7.786 Å (Kovnir et al., Zeitschrift für Kristallographie - New Crystal Structures 223, 7, 2008; COD 8102983). The relaxed volume is the same. In the measured cell, the relaxed fractional coordinates put every atom within 0.01 Å of its measured place."], "notes_on_the_results": {"notes": ["Relaxed Pd₂Ga: space group Pnma, 12 atoms in the primitive cell, 14.43 Å³ per atom, 10.84 g/cm³", "Neighbours: Pd1 has 5 Ga (2 at 2.56, 1 at 2.62 and 2 at 2.85 Å) and 8 Pd at 2.81 to 2.99 Å. Pd2 has 5 Ga (3 at 2.55, 1 at 2.56 and 1 at 2.96 Å) and 8 Pd at 2.82 to 2.99 Å. Ga has 10 Pd at 2.55 to 2.96 Å. The shortest Ga–Ga distance is 3.43 Å.", "Formation energy: −0.649 eV per atom, from fcc Pd (space group Fm-3m) and α-Ga (space group Cmce).", "Magnetism: no moments. No lower state came from starting with parallel spins.", "Band gap (vdW-DF-cx): none, so it is a metal. The density of states at the Fermi level, averaged over about 0.1 eV, is 0.43 per eV per atom."]}, "run_times": {"this_calculation": ["VASP, vdW-DF-cx single point, 4 runs (12 atoms): from 57 s (140 k-points, light settings) to 2.9 min (280 k-points) on 16 vCPUs, summing to 8.2 min.", "The learned potential PET-OMat, finite-difference Hessian to precondition DFT's relaxation (12 atoms): 9 s on 4 vCPUs (Intel Xeon).", "VASP, vdW-DF-cx relaxation (12 atoms, 120 k-points, 3 steps): 4.8 min on 16 vCPUs (AMD EPYC).", "VASP, vdW-DF-cx single point with band energies (12 atoms, 280 k-points, bands at 150 k-points): 5.7 min on 16 vCPUs (Intel Xeon).", "Together these used 5.0 vCPU-hours."]}}